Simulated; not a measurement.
{"formula": "Ti5Ag", "space_group": "Cmmm", "property": "magnetic ground state among collinear orders", "method": {"name": "r²SCAN", "program": "dft", "known_error": "On metals with no moment on V to Ni or in an f shell in our tests, it told rightly whether a magnet has a net moment or is an antiferromagnet in 4 of 7, gave moments to 7 of 18 that have no magnetic order, and made weak magnets' moments several times too large. Its competing phases and elements may have used any of our builds. Put on one zero, their energies agreed within 0.13 meV per atom in nine of ten, but about one magnetic run in fifty ended in another state."}, "notes": ["The moments are spins alone, and a site's is that within a sphere whose radius is about 0.4 of its atom's shortest bond.", "A label such as Ti1 counts that element's sites, in the structure's order.", "r²SCAN can give a metal moments that are too large, or that the real one lacks, and can choose the wrong order."], "caution": "Some of these results are doubtful; see the notes after them.", "structure": {"cell": {"a": 4.165, "b": 11.936, "c": 4.188}, "sites": [["Ti", "2a", 0, 0, 0], ["Ti", "4i", 0, 0.3263, 0], ["Ti", "4j", 0, 0.1693, 0.5], ["Ag", "2c", 0.5, 0, 0.5]], "relaxed_in": "r²SCAN", "starting_structure": "a calculated one from the Alexandria database"}, "values": {"magnetic_order": "antiferromagnetic", "kind_of_order_is_decided_in_this_method": true, "net_moment_μB_per_formula_unit": 0.0, "site_moments_μB": {"Ti1": [1.26, -1.26], "Ti2": [0.19, -0.19]}, "list_of_orders": [{"order": "the ground state's order (spins opposed in none of the Ti1–Ti1 pairs at 4.17 Å, all at 4.19 Å and all at 6.32 Å)", "energy_meV_per_magnetic_atom": -44}, {"order": "spins opposed in all of the Ti1–Ti1 pairs at 4.17 Å, none at 4.19 Å and half at 6.32 Å", "energy_meV_per_magnetic_atom": -40}, {"order": "spins opposed in none of the Ti1–Ti1 pairs at 4.17 Å, all at 4.19 Å and none at 6.32 Å", "energy_meV_per_magnetic_atom": -40}, {"order": "spins opposed in all of the Ti1–Ti1 pairs at 4.17 Å, all at 4.19 Å and half at 6.32 Å", "energy_meV_per_magnetic_atom": -12.1}, {"order": "parallel spins", "energy_meV_per_magnetic_atom": 0}]}, "ground_state": {"method": "r²SCAN", "program": "dft", "energy_above_hull_meV_per_atom": 64}, "notes_on_the_results": {"notes": ["By their coarse meshes of k-points, the list's energies can be several meV off.", "Spins are parallel out to 4.17 Å, and opposed in all of the Ti1–Ti1 pairs at 4.19 Å and in all at 5.91 Å. That leaves out the Ti atoms with smaller moments.", "This is the lowest state found from seven collinear starts. The list's distances and energies, per magnetic atom, are from rougher runs with fewer k-points, on the structure relaxed from parallel spins. With the full k-points, and relaxed only where that promised a gain, this state lies 43 meV per magnetic atom below parallel spins. Relaxing this order promised next to no gain, so its structure is the one to which the parallel start relaxed. The list leaves out further states, from +13.3 up. The atoms that count as magnetic here are 1/5 of the Ti."]}}